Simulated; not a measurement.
{"material": "amorphous Ti₀.₉Y₀.₁O₁.₉₅ on Si", "family": "amorphous insulators on silicon, germanium and other cubic channels", "design": {"channel": "Si", "host": "Ti", "guest": "Y", "share": 0.1, "nitrogen": 0}, "what": "one cell of amorphous Ti₀.₉Y₀.₁O₁.₉₅", "formula": "Ti32Y4O70", "method": "Quenched from the melt with the learned potential PET-MAD, which also gave the vibrations, and relaxed with its cell in r²SCAN (our DFT code). The gap with vibrations is from one snapshot, so its difference from the gap at rest is noisy. A gap is at Γ. It passes over one filled level for every 20 anions, and up to as many empty ones that are spread over fewer than ten atoms. The number of empty levels that are passed over is 0 in r²SCAN, 0 in HSE06, and in dielectric-dependent PBE0 0 at rest and 2 in the snapshot. So those four gaps may not all end on the same level. With no empty level passed over in each, and the same filled ones, the gaps would be 3.44, 4.62, 5.19 and 4.77 eV. Our DFT code is version 0.2.0, and VASP is version 6.6.1, in our patched build r10. PET-MAD gives forces in two ways, as the gradient of its energy and by a quicker direct prediction, which needn't agree with it. This cell was quenched with the gradient, and the glasses in the method's own check against measurements with the direct forces. The optical permittivity is from r²SCAN in VASP.", "check_against_measurements": {"summary": "This method failed its check, against internal photoemission from one group on 12 channels and photoemission from seven groups on silicon. Between channels, a change in the insulator's conduction edge over the channel's valence edge was 0.68 eV off (root mean square), where 0.5 was allowed and predicting no change gives 0.70. A change of insulator was 0.69 eV off for electrons, against 0.64, and 0.87 for holes, against 0.92. Without silica, both were about twice as far off as predicting no change. Against internal photoemission, the conduction edges of insulators other than silica lay 0.5 eV too low on silicon, on average, and 0.5 eV too high on germanium. Barriers for holes were 0.7 eV too high on average, and Al₂O₃'s and HfO₂'s on silicon 0.9 to 2.3 eV too high. Nine of the alloy channels weren't compared, SiGe among them. The channel's gap, which the barrier for electrons subtracts, is unchecked, as are the density, the permittivity and the bonds.", "properties": {}}, "caveats": ["By our own rule, a cell is partly crystallised if its cations' strongest Bragg peak is over half a perfect crystal's. Glassy ones have 0.15 to 0.4 of it, and some lie between.", "The hybrid's gaps of these glasses can miss those of real films by about 2 eV either way. Silica's is 9.9 eV against a measured 8.9 (Afanas'ev and Stesmans, 2000)."], "quench_ps": 14.7, "partly_crystallised": false, "density_g_cm3": 3.461, "optical_permittivity_zz": 4.372, "gap_ev": {"r2scan": 3.444, "hse06": 4.62, "dielectric_dependent_pbe0": 5.185, "dielectric_dependent_pbe0_with_vibrations": 5.037}, "cations": {"Ti": {"anions_around": 5.125, "median_bond_angstrom": 1.897}, "Y": {"anions_around": 7.0, "median_bond_angstrom": 2.304}}, "largest_force_left_ev_angstrom": 0.024, "structure_from_learned_potential": {"lattice_angstrom": [[11.282, 0.0, 0.0], [0.0, 11.282, 0.0], [0.0, 0.0, 11.282]], "sites_fractional": [["Ti", 0.2827, 0.5871, 0.1076], ["O", 0.3405, 0.7261, 0.0236], ["O", 0.3019, 0.3213, 0.7432], ["Ti", 0.0047, 0.1408, 0.3778], ["O", 0.3185, 0.6565, 0.2499], ["O", 0.1647, 0.5097, 0.3842], ["O", 0.6837, 0.1061, 0.4492], ["Y", 0.4368, 0.8197, 0.1994], ["O", 0.9691, 0.0026, 0.7923], ["O", 0.8639, 0.6755, 0.1298], ["O", 0.2815, 0.7294, 0.5057], ["O", 0.4606, 0.3296, 0.2234], ["O", 0.0621, 0.2455, 0.664], ["O", 0.2633, 0.9048, 0.1992], ["Ti", 0.7542, 0.3012, 0.9507], ["Ti", 0.9014, 0.1931, 0.1262], ["Y", 0.117, 0.4089, 0.5535], ["O", 0.9593, 0.5958, 0.9033], ["Ti", 0.124, 0.87, 0.2597], ["Ti", 0.3032, 0.1789, 0.8282], ["O", 0.8136, 0.3254, 0.0988], ["Ti", 0.394, 0.4411, 0.6937], ["Ti", 0.6082, 0.0989, 0.7504], ["O", 0.3016, 0.5705, 0.8159], ["O", 0.1348, 0.6261, 0.0323], ["O", 0.5088, 0.7204, 0.8657], ["O", 0.3096, 0.0277, 0.9501], ["Ti", 0.0873, 0.0894, 0.7053], ["O", 0.7405, 0.4593, 0.8735], ["O", 0.9881, 0.4905, 0.2389], ["O", 0.1319, 0.4139, 0.933], ["O", 0.7647, 0.9059, 0.989], ["Ti", 0.99, 0.7145, 0.036], ["Ti", 0.9885, 0.6056, 0.3536], ["O", 0.8037, 0.8868, 0.4869], ["Y", 0.5834, 0.552, 0.9583], ["O", 0.0787, 0.7378, 0.3487], ["O", 0.728, 0.6952, 0.8724], ["O", 0.6505, 0.5263, 0.202], ["Ti", 0.1073, 0.3857, 0.2496], ["Ti", 0.6703, 0.8004, 0.453], ["O", 0.3018, 0.4936, 0.5686], ["Ti", 0.5477, 0.4455, 0.3006], ["Ti", 0.72, 0.6703, 0.2049], ["Ti", 0.3027, 0.5938, 0.4213], ["Y", 0.1824, 0.1158, 0.0758], ["O", 0.4607, 0.1884, 0.4179], ["Ti", 0.1302, 0.5542, 0.8597], ["O", 0.783, 0.5081, 0.6641], ["O", 0.7292, 0.2889, 0.5973], ["Ti", 0.8277, 0.5931, 0.8132], ["Ti", 0.7973, 0.0386, 0.5392], ["Ti", 0.4386, 0.327, 0.0569], ["O", 0.527, 0.1107, 0.6158], ["Ti", 0.4661, 0.0406, 0.9707], ["O", 0.4644, 0.1548, 0.8415], ["O", 0.4139, 0.4961, 0.0482], ["O", 0.6763, 0.6722, 0.5459], ["O", 0.961, 0.8289, 0.9158], ["O", 0.9904, 0.0532, 0.0563], ["O", 0.5525, 0.8863, 0.5118], ["O", 0.9071, 0.3072, 0.872], ["O", 0.6234, 0.7724, 0.2976], ["O", 0.3397, 0.8362, 0.7374], ["O", 0.6681, 0.2482, 0.8053], ["O", 0.2458, 0.0795, 0.7057], ["O", 0.5807, 0.9691, 0.8521], ["O", 0.6428, 0.3597, 0.3884], ["O", 0.3085, 0.2592, 0.985], ["Ti", 0.6609, 0.3871, 0.7095], ["O", 0.0857, 0.2843, 0.3934], ["O", 0.9545, 0.0924, 0.5245], ["O", 0.1016, 0.909, 0.6401], ["O", 0.5201, 0.3581, 0.6108], ["O", 0.0425, 0.8341, 0.1295], ["O", 0.0812, 0.0181, 0.3147], ["O", 0.5162, 0.905, 0.0486], ["O", 0.7476, 0.0358, 0.6903], ["O", 0.5861, 0.3477, 0.9992], ["O", 0.0671, 0.4715, 0.7317], ["O", 0.0528, 0.2577, 0.1492], ["O", 0.4869, 0.1464, 0.0946], ["O", 0.1246, 0.1698, 0.8659], ["O", 0.5291, 0.4854, 0.779], ["Ti", 0.4709, 0.0218, 0.4729], ["Ti", 0.0122, 0.8187, 0.7554], ["O", 0.4679, 0.9947, 0.3052], ["O", 0.9702, 0.5389, 0.5043], ["O", 0.6253, 0.7132, 0.0772], ["O", 0.8766, 0.1534, 0.2801], ["Ti", 0.6062, 0.2481, 0.5004], ["O", 0.1312, 0.7262, 0.7914], ["Ti", 0.8923, 0.9976, 0.9427], ["Ti", 0.4293, 0.1527, 0.2574], ["Ti", 0.2603, 0.8612, 0.604], ["Ti", 0.0523, 0.3208, 0.8244], ["O", 0.2795, 0.1631, 0.2336], ["O", 0.4549, 0.5381, 0.3919], ["O", 0.3237, 0.9729, 0.5078], ["O", 0.2297, 0.4389, 0.1691], ["Ti", 0.6327, 0.8305, 0.946], ["O", 0.898, 0.7101, 0.6843], ["O", 0.7994, 0.1368, 0.9832], ["Ti", 0.3528, 0.7232, 0.8582], ["Ti", 0.8305, 0.6217, 0.5576], ["O", 0.8298, 0.6578, 0.376]]}, "structure_after_r2scan": {"lattice_angstrom": [[11.218, -0.067, 0.047], [-0.067, 11.247, -0.236], [0.047, -0.236, 11.441]], "sites_fractional": [["Ti", 0.2827, 0.5841, 0.1109], ["O", 0.3371, 0.7224, 0.0291], ["O", 0.3099, 0.319, 0.7478], ["Ti", 0.9882, 0.1514, 0.3561], ["O", 0.3288, 0.6455, 0.2536], ["O", 0.1666, 0.5101, 0.3846], ["O", 0.6698, 0.1011, 0.4456], ["Y", 0.4446, 0.8139, 0.202], ["O", 0.9709, 0.9949, 0.7906], ["O", 0.8705, 0.6927, 0.1357], ["O", 0.2865, 0.7246, 0.5085], ["O", 0.4614, 0.333, 0.2257], ["O", 0.0732, 0.2301, 0.6607], ["O", 0.2727, 0.8865, 0.2431], ["Ti", 0.7513, 0.302, 0.9441], ["Ti", 0.8907, 0.1988, 0.1169], ["Y", 0.1139, 0.407, 0.549], ["O", 0.9601, 0.5989, 0.9036], ["Ti", 0.1222, 0.8747, 0.2655], ["Ti", 0.3087, 0.1825, 0.8331], ["O", 0.8157, 0.3367, 0.0866], ["Ti", 0.3947, 0.4402, 0.6909], ["Ti", 0.6038, 0.0956, 0.7487], ["O", 0.2995, 0.5671, 0.8169], ["O", 0.1317, 0.6176, 0.0357], ["O", 0.5011, 0.7187, 0.8687], ["O", 0.3062, 0.0227, 0.9586], ["Ti", 0.1006, 0.0807, 0.7149], ["O", 0.7396, 0.4594, 0.8704], ["O", 0.984, 0.4976, 0.2426], ["O", 0.1285, 0.4069, 0.9287], ["O", 0.7586, 0.9086, 0.9876], ["Ti", 0.9969, 0.7209, 0.0385], ["Ti", 0.9861, 0.6107, 0.3622], ["O", 0.8055, 0.8913, 0.4819], ["Y", 0.5772, 0.551, 0.9525], ["O", 0.0705, 0.7468, 0.3513], ["O", 0.7237, 0.695, 0.8717], ["O", 0.6556, 0.5265, 0.2021], ["Ti", 0.1019, 0.3924, 0.2513], ["Ti", 0.6771, 0.7943, 0.4542], ["O", 0.3013, 0.4861, 0.5673], ["Ti", 0.556, 0.447, 0.3018], ["Ti", 0.7174, 0.675, 0.1941], ["Ti", 0.3098, 0.5886, 0.4235], ["Y", 0.1737, 0.121, 0.0747], ["O", 0.4576, 0.1911, 0.4182], ["Ti", 0.1282, 0.5488, 0.8647], ["O", 0.7832, 0.5094, 0.6655], ["O", 0.7321, 0.2887, 0.5904], ["Ti", 0.827, 0.5931, 0.8157], ["Ti", 0.7887, 0.0441, 0.5339], ["Ti", 0.44, 0.3261, 0.0615], ["O", 0.5236, 0.1098, 0.618], ["Ti", 0.4629, 0.0376, 0.9744], ["O", 0.4666, 0.1527, 0.8523], ["O", 0.4135, 0.4931, 0.0491], ["O", 0.6807, 0.6818, 0.5609], ["O", 0.9587, 0.8325, 0.9216], ["O", 0.9811, 0.0587, 0.0485], ["O", 0.5564, 0.885, 0.5039], ["O", 0.903, 0.3015, 0.8579], ["O", 0.627, 0.7681, 0.2978], ["O", 0.345, 0.8312, 0.7395], ["O", 0.6624, 0.2508, 0.7966], ["O", 0.26, 0.0714, 0.7152], ["O", 0.5763, 0.9634, 0.8501], ["O", 0.649, 0.3577, 0.3842], ["O", 0.3069, 0.2578, 0.9907], ["Ti", 0.6624, 0.3859, 0.7059], ["O", 0.0742, 0.2919, 0.3883], ["O", 0.9356, 0.1066, 0.4968], ["O", 0.1126, 0.901, 0.6489], ["O", 0.5206, 0.3573, 0.6059], ["O", 0.0725, 0.8408, 0.1182], ["O", 0.073, 0.0315, 0.2926], ["O", 0.5135, 0.9039, 0.0489], ["O", 0.7462, 0.0412, 0.6873], ["O", 0.5858, 0.3481, 0.9976], ["O", 0.0668, 0.4647, 0.7318], ["O", 0.0444, 0.2582, 0.1547], ["O", 0.4898, 0.1475, 0.0969], ["O", 0.1267, 0.1674, 0.8651], ["O", 0.5304, 0.4873, 0.774], ["Ti", 0.478, 0.0222, 0.4678], ["Ti", 0.0208, 0.8167, 0.7671], ["O", 0.4756, 0.9972, 0.3011], ["O", 0.9741, 0.5433, 0.5094], ["O", 0.6206, 0.7111, 0.0753], ["O", 0.855, 0.1595, 0.2631], ["Ti", 0.6056, 0.2523, 0.4946], ["O", 0.141, 0.7303, 0.8157], ["Ti", 0.8849, 0.9964, 0.9364], ["Ti", 0.4302, 0.1518, 0.2578], ["Ti", 0.2723, 0.8607, 0.6069], ["Ti", 0.0502, 0.3157, 0.815], ["O", 0.2804, 0.1565, 0.2294], ["O", 0.4661, 0.539, 0.3996], ["O", 0.3311, 0.971, 0.5095], ["O", 0.2249, 0.4362, 0.1665], ["Ti", 0.6242, 0.8322, 0.9404], ["O", 0.9061, 0.71, 0.6934], ["O", 0.7899, 0.1405, 0.9747], ["Ti", 0.3429, 0.7236, 0.8622], ["Ti", 0.833, 0.6249, 0.5658], ["O", 0.8303, 0.6599, 0.3926]]}, "run_times": ["r²SCAN and HSE06 on the channel's crystal in our DFT code (8 atoms): 26 s on 16 vCPUs (Intel Xeon).", "melt and quench of the insulator on the channel with PET-MAD, 10 runs (219 atoms): 525 to 1,972 s each on 16 vCPUs (AMD EPYC, Intel Xeon).", "r²SCAN relaxation of the stack in our DFT code, 10 runs (219 atoms): 148 to 426 s each on 16 vCPUs (AMD EPYC, Intel Xeon).", "melt, quench and vibrations of the glass with PET-MAD, on its energy's gradient, 6 runs (106 atoms): 2,043 to 2,252 s each on 4 vCPUs (Intel Xeon).", "r²SCAN relaxation of the glass in our DFT code, 6 runs (106 atoms): 168 to 491 s each on 16 vCPUs (AMD EPYC, Intel Xeon).", "levels of the glass in our DFT code, once with HSE06 and twice with dielectric-dependent PBE0, 6 runs (106 atoms): 276 to 435 s each on 16 vCPUs (AMD EPYC)."]}